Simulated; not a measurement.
{"formula": "CsKFe2I8", "space_group": "C2/m", "property": "effective masses", "method": {"name": "r²SCAN+U+rVV10 without spin–orbit coupling or phonons, as the bare bands' conductivity masses, averaged over each edge's carriers at 300 K", "program": "The DFT code and BoltzTraP2 26.3.1"}, "notes": ["A carrier's mass is the harmonic mean over directions.", "The distance to the next band is the least at one k-point, among the states within 0.1 eV of the edge.", "Spin–orbit coupling on its heavy atoms can change the masses markedly.", "The moments are held in their order, which a real crystal may have lost at 300 K. Another order, even of nearly the same energy, can halve or double a heavy mass.", "These masses can depend strongly on the U, and with the same U two codes differed by a quarter in one of our tests. Real carriers in such a crystal may hop as small polarons, which are left out.", "The remaining notes are on the crystal's structure and ground state.", "In our tests on five chlorides and bromides, the gap in r²SCAN with a U was up to 1.5 eV too narrow.", "With spin–orbit coupling a gap in r²SCAN+U+rVV10 is usually too narrow, so it needn't be nearer the real one than the gap without.", "r²SCAN+U+rVV10 can choose the wrong magnetic order, or give one to a crystal that really has none."], "caution": "Some of these results are doubtful; see the notes after them.", "structure": {"cell": {"a": 14.183, "b": 8.008, "c": 11.819, "beta": 125.98}, "sites": [["Cs", "2a", 0, 0, 0], ["K", "2d", 0, 0.5, 0.5], ["Fe", "4i", 0.2278, 0, 0.7903], ["I", "4i", 0.0118, 0, 0.6871], ["I", "4i", 0.3636, 0, 0.0573], ["I", "8j", 0.238, 0.2481, 0.3163]], "relaxed_in": "r²SCAN+U+rVV10 (U = 2.5 eV on Fe)", "starting_structure": "a calculated one from the Alexandria database"}, "values": {"electron_mass_mₑ": 3.7, "electron_masses_by_direction_mₑ": {"along b": 1.4, "at 14° from a": 15, "at 14° from the normal to the ab plane": 46}, "electron_density_of_states_mass_mₑ": 6.0, "effective_density_of_conduction_states_at_300_K_per_cm3": 3.7e+20, "distance_to_the_next_conduction_band_of_its_spin_eV": 0.0, "hole_mass_mₑ": 1.3, "hole_masses_by_direction_mₑ": {"along b": 0.47, "at 5° from c": 7.4, "at 5° from the normal to the bc plane": 18}, "hole_density_of_states_mass_mₑ": 2.7, "effective_density_of_valence_states_at_300_K_per_cm3": 1.1e+20, "distance_to_the_next_valence_band_of_its_spin_eV": 0.01}, "ground_state": {"method": "r²SCAN+U+rVV10", "program": "dft", "energy_above_hull_meV_per_atom": 72, "magnetic_order": "antiferromagnetic"}, "notes_on_the_results": {"notes": ["Two bands of one spin meet at the conduction bottom, to within 5 meV.", "The magnetic cell is twice as large as the crystal's primitive cell. That folds the bands, so the next band can be the same one, brought from another wavevector.", "The remaining notes are on the crystal's structure and ground state.", "The crystal's relaxation began in space group P-3m1 with 12 atoms in the primitive cell, and didn't keep that symmetry.", "The ground state's band edges weren't searched for again with spin–orbit coupling, so its gap with that may be too wide."], "on_the_method": {"known_error": "We have no test on magnets or on bands as narrow as its electrons', whose masses depend strongly on the functional and the U, and whose real carriers often hop as small polarons."}}, "run_times": {"this_property": ["r²SCAN+U+rVV10 single point with band energies, 7 runs (24 atoms, 36 k-points, spin-polarised): from 57 s (bands at 1 k-point) to 12 min (bands at 320 k-points) on 16 vCPUs (Intel Xeon), summing to 42 min.", "BoltzTraP2, band interpolation and Boltzmann transport (24 atoms, 34 bands, 625 irreducible k-points): 15 s on 4 vCPUs (AMD EPYC).", "Together these used 11 vCPU-hours."]}}